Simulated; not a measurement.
{"formula": "ScMg2TiCu4", "space_group": "P4/mmm", "property": "plasma frequency and Fermi velocity", "method": {"name": "r²SCAN", "program": "The DFT code and BoltzTraP2 26.3.1", "known_error": "In our tests on 28 metals, its plasma frequencies missed the measured ones by 13% in the median and were mostly too high, most of all in the magnets Fe and FeSn, at 1.7 and 2.6 times the measured."}, "notes": ["BoltzTraP2 interpolated the bands from 168 irreducible k-points. The sums over the Fermi surface are at 300 K, without spin–orbit coupling. The plasma frequency is Drude's, unscreened. All electrons are taken to have one mean free path λ, which isn't calculated. Correlations that make electrons heavier are left out."], "structure": {"cell": {"a": 4.42, "c": 6.215}, "sites": [["Sc", "1a", 0, 0, 0], ["Mg", "1b", 0, 0, 0.5], ["Mg", "1c", 0.5, 0.5, 0], ["Ti", "1d", 0.5, 0.5, 0.5], ["Cu", "4i", 0, 0.5, 0.2705]], "relaxed_in": "r²SCAN", "starting_structure": "a calculated one from the Open Quantum Materials Database"}, "values": {"plasma_frequency_eV": 4.51, "rms_fermi_velocity_1e5_m_per_s": 4.21, "resistivity_times_mean_free_path_1e-16_ohm_m2": 11.3, "lowest_plasma_frequency_eV": 4.46, "highest_plasma_frequency_eV": 4.6, "resistivity_times_mean_free_path_along_best_axis_1e-16_ohm_m2": 10.7, "resistivity_times_mean_free_path_along_worst_axis_1e-16_ohm_m2": 11.6}, "ground_state": {"method": "r²SCAN", "program": "dft", "energy_above_hull_meV_per_atom": 32, "magnetic_order": "none"}, "notes_on_the_results": {"notes": ["The plasma frequency is 4.46 eV in the ab plane and 4.60 along c, with a root mean square of 4.51. On their own k-mesh, these sums have 0.67 states per eV and atom at the Fermi level.", "The resistivity times λ is 11.6 × 10⁻¹⁶ Ω m² in the ab plane and 10.7 along c, with a harmonic mean of 11.3."]}, "run_times": {"this_property": ["r²SCAN single point with band energies, 2 runs (8 atoms, 392 k-points): 13 s (bands at 75 k-points) and 15 s (bands at 168 k-points) on 4 vCPUs (AMD EPYC).", "r²SCAN single point with band energies (8 atoms, 392 k-points, bands at 320 k-points): 12 s on 16 vCPUs (AMD EPYC).", "BoltzTraP2, band interpolation and Boltzmann transport, 2 runs (8 atoms, 6 bands): 4 s (75 irreducible k-points) and 5 s (168 irreducible k-points) on 4 vCPUs (Intel Xeon).", "Together these used 5.7 vCPU-minutes."]}}